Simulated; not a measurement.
{"material": "amorphous SiO₂/largely crystalline HfO₂ with an oxide layer of 75% Tl and 25% Sc", "family": "dipole layers between amorphous silica and largely crystalline hafnia", "design": {"dopant": "Sc", "codopant": "Tl", "share": 75}, "added_cations_1e14_per_cm2": {"Sc": 1.81, "Tl": 5.44}, "method": "Learned potentials made this structure. NEP89 quenched the two films, and PET-MAD relaxed them, and then, with every mass set to 25 u, melted the middle of the stack at 5000 K, held it at 3200 K for 4.5 ps, cooled it to 1400 K in 9 ps and then to 100 K, and relaxed it. r²SCAN at 500 eV (PAW, Γ point, dipole correction) then relaxed it for up to 12 steps, towards 0.12 eV/Å. Atoms tagged 0 stayed where the potentials put them, and those tagged 2 moved as one body. The undoped stacks' and crystalline oxides' values were calculated beforehand in the DFT code, with the same PAW files. A threshold shift is the vacuum step of a blank, which is the same stack with a layer of HfO₂, less this stack's.", "check_against_measurements": "This method missed its check: for six elements, differences between mean shifts were 0.32 V off, where 0.25 was allowed and predicting no change gives 0.44. That supports a large change's direction, and not its size. The other quantities are unchecked. Measured with Sc alone, in other stacks: −0.05 V for a whole film of its oxide, with fixed charge taken out (Adachi et al., ECS Transactions 11(4), 157, 2007). No measured shift was compared for Tl.", "limits": "There is no silicon channel, gate metal or fixed charge, and the layer was put at the interface by hand. The potentials have no explicit long-range electrostatics. PET-MAD's energies favour large dipoles more than r²SCAN's do, so it probably exaggerates differences between layers. The slab's free faces can set its gap. The melt's height is fixed by an assumed volume for each oxide, which the added thickness mostly repeats.", "note": "This is one small glass. Its step scatters from glass to glass by 0.6 to 1.2 V, depending on the layer, so only the mean of many is a prediction. A state's shares are as the DFT code divides it among the atoms, and another division would give other shares.", "zero_of_the_shifts": "The blank only adds HfO₂ to HfO₂, which should shift nothing, yet its vacuum step lies 0.26 ± 0.05 V from that of the stack with no layer, for an unknown cause. So the zero of these shifts is unsure by about that much, and those from the blank were mostly more negative than the measured ones.", "threshold_shift_of_all_cells_V": {"mean": -1.043, "standard_error": 0.072, "cells": 125, "mean_from_the_stack_with_no_layer": -0.776}, "r2SCAN": {"vacuum_step_hafnia_less_silica_eV": -1.719, "slab_gap_eV": 3.168, "highest_filled_state_shares": {"O": 0.58, "Si": 0.0, "Hf": 0.02, "Tl": 0.38, "Sc": 0.03}, "lowest_empty_state_shares": {"O": 0.31, "Si": 0.0, "Hf": 0.06, "Tl": 0.61, "Sc": 0.02}, "threshold_shift_V": 0.368, "largest_force_left_eV_per_angstrom": 0.077, "dopants": {"Sc": {"effective_coordination_number": 4.53, "oxygen_bond_angstrom": 2.046, "share_of_its_oxygens_on_Si": 0.0, "share_of_its_oxygens_on_Hf": 0.89}, "Tl": {"effective_coordination_number": 3.08, "oxygen_bond_angstrom": 2.587, "share_of_its_oxygens_on_Si": 0.24, "share_of_its_oxygens_on_Hf": 0.76}}, "Si_O_Si_bridges": 48, "oxygens_on_one_Si": 1, "O_O_bonds": 0}, "structure_from_the_learned_potentials": {"cell_angstrom": [10.5, 10.5, 29.0], "elements": "O O O O Si O O Si O Si O Si O O O O O Si Si O O Si Si Si O Si O O O Si O O O Si Si O O O Si O Si O O Si O Si O O Si O O O O O Si O O O O O O Si O Si Si O O O Si O O Si O O Hf O O O O O Hf O Hf Hf O O O Hf Hf O Hf Hf O O Hf Hf O O O O O O O O O Hf O O Hf Hf O O O O O O O Hf O O O Hf Hf Hf O Hf Hf O O O Hf O O O Hf O O O Hf O Hf O Hf O O Tl O O Tl Sc Tl O Tl O O Tl Sc Tl", "tags": "11101010110011101010101001111111010100000111000000000001100111001111000111221212221211212222211111112212122121221211212111211122221221122111212211111111111111", "positions_angstrom": [[2.544, 5.868, 11.501], [7.702, 8.41, 9.585], [9.838, 2.607, 12.026], [5.884, 2.443, 5.547], [0.698, 1.879, 11.511], [0.564, 1.267, 5.462], [7.2, 1.83, 12.025], [8.22, 1.629, 8.347], [8.676, 6.034, 9.495], [3.69, 5.369, 10.518], [4.979, 0.571, 7.312], [3.121, 4.092, 7.73], [6.525, 9.714, 11.671], [0.512, 9.468, 9.716], [0.967, 8.28, 12.06], [8.508, 2.124, 5.307], [9.096, 9.378, 11.609], [9.2, 8.319, 5.924], [1.405, 8.223, 9.093], [8.0, 7.351, 5.318], [5.763, 0.963, 9.884], [5.835, 0.018, 8.565], [7.715, 8.668, 11.175], [1.862, 1.843, 8.824], [3.276, 1.653, 5.678], [4.318, 7.823, 9.103], [8.462, 2.155, 9.84], [3.155, 4.962, 9.064], [10.102, 5.852, 11.768], [1.091, 6.639, 11.729], [7.981, 4.351, 11.405], [0.928, 6.929, 9.931], [7.012, 6.582, 7.595], [8.646, 5.82, 11.099], [3.934, 6.487, 6.217], [2.949, 8.531, 9.553], [9.583, 1.3, 7.544], [5.411, 6.386, 5.522], [4.66, 1.943, 6.497], [0.157, 7.94, 5.275], [6.974, 6.236, 5.994], [5.239, 9.785, 14.686], [3.197, 1.861, 9.778], [8.361, 2.763, 11.33], [1.915, 0.639, 7.732], [9.534, 1.0, 5.94], [1.792, 3.168, 7.862], [2.84, 7.321, 5.357], [8.152, 7.243, 8.555], [7.395, 0.229, 8.159], [2.162, 9.77, 5.472], [4.149, 7.168, 7.658], [7.429, 4.682, 5.676], [3.195, 5.057, 6.442], [1.643, 8.293, 5.854], [4.61, 1.412, 12.044], [4.715, 6.641, 10.204], [9.048, 9.944, 5.673], [7.467, 2.858, 7.589], [7.749, 7.101, 11.757], [4.255, 3.946, 11.167], [6.051, 0.806, 11.464], [4.41, 3.12, 7.586], [1.981, 0.748, 6.087], [3.582, 2.451, 11.25], [0.658, 1.906, 9.89], [5.38, 9.03, 8.944], [2.121, 2.531, 12.035], [7.337, 3.072, 5.981], [9.196, 7.953, 7.527], [1.437, 8.235, 7.451], [0.2, 9.474, 11.314], [5.699, 8.99, 17.682], [0.468, 8.498, 20.081], [2.2, 0.492, 23.297], [0.447, 6.89, 23.721], [5.837, 3.509, 17.993], [2.203, 9.739, 21.713], [8.281, 9.534, 15.225], [5.701, 9.746, 21.71], [9.199, 0.493, 23.295], [5.7, 7.219, 21.91], [9.064, 9.723, 19.506], [5.7, 0.496, 23.294], [0.243, 0.462, 19.501], [3.841, 2.37, 16.109], [5.7, 1.969, 21.904], [7.33, 1.884, 18.314], [7.451, 8.333, 22.193], [7.451, 4.45, 23.666], [5.7, 5.745, 23.298], [0.452, 3.078, 22.195], [3.951, 4.45, 23.67], [0.51, 3.247, 20.094], [9.855, 9.949, 16.287], [0.599, 2.004, 18.259], [2.084, 8.779, 17.928], [5.198, 6.284, 18.539], [0.4, 1.182, 16.485], [9.201, 2.972, 18.154], [0.45, 4.448, 23.667], [9.201, 7.214, 21.901], [8.573, 0.264, 17.752], [7.453, 6.893, 23.72], [7.456, 8.502, 20.036], [7.451, 3.082, 22.193], [2.2, 7.211, 21.907], [6.784, 1.564, 16.396], [3.949, 8.331, 22.197], [9.149, 4.366, 19.624], [7.45, 9.7, 23.668], [0.449, 9.698, 23.664], [7.404, 3.26, 20.096], [2.2, 1.961, 21.906], [7.503, 0.54, 19.891], [3.955, 8.906, 19.943], [3.948, 6.891, 23.725], [5.885, 4.771, 19.534], [9.201, 1.964, 21.906], [3.54, 7.314, 15.894], [3.936, 3.693, 19.902], [2.071, 4.654, 19.598], [3.95, 3.082, 22.195], [1.7, 7.275, 15.14], [7.728, 5.637, 19.159], [2.075, 9.871, 19.593], [2.2, 5.742, 23.299], [5.7, 4.497, 21.712], [3.95, 1.641, 23.721], [3.952, 9.7, 23.67], [3.999, 2.42, 18.032], [7.449, 1.643, 23.719], [9.198, 9.742, 21.71], [9.667, 8.537, 17.802], [5.856, 9.764, 19.567], [9.201, 4.491, 21.709], [0.45, 1.64, 23.725], [2.559, 6.384, 18.807], [0.712, 7.261, 18.304], [2.559, 1.094, 18.706], [9.2, 5.744, 23.293], [0.176, 5.675, 19.407], [0.451, 8.328, 22.192], [2.202, 4.49, 21.714], [0.686, 8.946, 15.169], [9.051, 7.232, 14.277], [1.312, 6.368, 13.471], [5.328, 1.044, 18.738], [5.211, 7.567, 13.983], [6.529, 10.137, 16.032], [5.878, 3.375, 15.148], [0.692, 0.349, 12.011], [7.244, 6.841, 17.175], [2.04, 3.502, 17.945], [0.659, 6.373, 16.514], [3.142, 0.334, 14.546], [3.961, 7.678, 17.854], [1.75, 3.446, 15.157]]}, "structure_after_r2SCAN": {"cell_angstrom": [10.5, 10.5, 29.0], "elements": "O O O O Si O O Si O Si O Si O O O O O Si Si O O Si Si Si O Si O O O Si O O O Si Si O O O Si O Si O O Si O Si O O Si O O O O O Si O O O O O O Si O Si Si O O O Si O O Si O O Hf O O O O O Hf O Hf Hf O O O Hf Hf O Hf Hf O O Hf Hf O O O O O O O O O Hf O O Hf Hf O O O O O O O Hf O O O Hf Hf Hf O Hf Hf O O O Hf O O O Hf O O O Hf O Hf O Hf O O Tl O O Tl Sc Tl O Tl O O Tl Sc Tl", "tags": "11101010110011101010101001111111010100000111000000000001100111001111000111221212221211212222211111112212122121221211212111211122221221122111212211111111111111", "positions_angstrom": [[2.547, 5.867, 11.489], [7.714, 8.411, 9.588], [9.832, 2.574, 12.027], [5.884, 2.443, 5.547], [0.695, 1.856, 11.498], [0.564, 1.267, 5.462], [7.197, 1.815, 12.023], [8.22, 1.629, 8.347], [8.66, 6.019, 9.478], [3.698, 5.362, 10.516], [4.979, 0.571, 7.312], [3.121, 4.092, 7.73], [6.532, 9.704, 11.676], [0.502, 9.438, 9.722], [1.01, 8.25, 12.055], [8.508, 2.124, 5.307], [9.108, 9.329, 11.63], [9.2, 8.319, 5.924], [1.407, 8.209, 9.091], [8.0, 7.351, 5.318], [5.763, 0.953, 9.889], [5.835, 0.018, 8.565], [7.716, 8.648, 11.182], [1.862, 1.843, 8.824], [3.276, 1.653, 5.678], [4.32, 7.819, 9.105], [8.464, 2.138, 9.841], [3.155, 4.954, 9.066], [10.083, 5.834, 11.718], [1.075, 6.605, 11.703], [7.971, 4.329, 11.398], [0.928, 6.904, 9.908], [7.012, 6.582, 7.595], [8.623, 5.8, 11.078], [3.934, 6.487, 6.217], [2.948, 8.52, 9.562], [9.583, 1.3, 7.544], [5.411, 6.386, 5.522], [4.66, 1.943, 6.497], [0.157, 7.94, 5.275], [6.974, 6.236, 5.994], [4.768, 9.71, 14.616], [3.193, 1.861, 9.779], [8.356, 2.743, 11.329], [1.915, 0.639, 7.732], [9.534, 1.0, 5.94], [1.792, 3.168, 7.862], [2.84, 7.321, 5.357], [8.152, 7.243, 8.555], [7.395, 0.229, 8.159], [2.162, 9.77, 5.472], [4.149, 7.168, 7.658], [7.429, 4.682, 5.676], [3.195, 5.057, 6.442], [1.643, 8.293, 5.854], [4.602, 1.4, 12.041], [4.724, 6.631, 10.194], [9.048, 9.944, 5.673], [7.467, 2.858, 7.589], [7.717, 7.071, 11.74], [4.253, 3.937, 11.17], [6.043, 0.791, 11.469], [4.41, 3.12, 7.586], [1.981, 0.748, 6.087], [3.58, 2.443, 11.252], [0.652, 1.893, 9.882], [5.38, 9.027, 8.937], [2.112, 2.514, 12.033], [7.337, 3.072, 5.981], [9.196, 7.953, 7.527], [1.437, 8.235, 7.451], [0.205, 9.433, 11.323], [5.2, 8.89, 17.623], [-0.06, 8.39, 19.979], [1.669, 0.398, 23.202], [-0.084, 6.796, 23.626], [5.314, 3.416, 17.891], [1.672, 9.644, 21.618], [7.776, 9.372, 15.113], [5.17, 9.652, 21.615], [8.668, 0.399, 23.2], [5.169, 7.125, 21.815], [8.538, 9.598, 19.394], [5.169, 0.402, 23.199], [-0.298, 0.354, 19.366], [3.333, 2.306, 16.018], [5.169, 1.875, 21.809], [6.816, 1.782, 18.207], [6.92, 8.238, 22.098], [6.92, 4.356, 23.572], [5.169, 5.651, 23.203], [-0.079, 2.984, 22.1], [3.42, 4.355, 23.575], [-0.014, 3.14, 20.0], [9.335, 9.831, 16.173], [0.091, 1.906, 18.15], [1.566, 8.692, 17.827], [4.676, 6.188, 18.501], [-0.149, 1.077, 16.396], [8.68, 2.85, 18.063], [-0.081, 4.354, 23.572], [8.67, 7.12, 21.806], [7.981, 0.095, 17.63], [6.922, 6.798, 23.625], [6.929, 8.403, 19.942], [6.92, 2.988, 22.098], [1.669, 7.117, 21.812], [6.282, 1.481, 16.284], [3.418, 8.236, 22.102], [8.622, 4.253, 19.527], [6.92, 9.606, 23.573], [-0.082, 9.604, 23.569], [6.879, 3.145, 20.004], [1.669, 1.867, 21.811], [6.995, 0.445, 19.794], [3.427, 8.824, 19.85], [3.417, 6.797, 23.63], [5.367, 4.655, 19.449], [8.67, 1.87, 21.811], [3.145, 7.294, 15.863], [3.408, 3.583, 19.811], [1.545, 4.551, 19.503], [3.419, 2.988, 22.1], [1.338, 7.259, 15.076], [7.205, 5.516, 19.058], [1.538, 9.773, 19.493], [1.669, 5.648, 23.204], [5.169, 4.403, 21.617], [3.419, 1.547, 23.626], [3.421, 9.606, 23.575], [3.48, 2.327, 17.939], [6.918, 1.549, 23.624], [8.667, 9.648, 21.615], [9.162, 8.412, 17.687], [5.338, 9.687, 19.485], [8.67, 4.397, 21.614], [-0.081, 1.545, 23.63], [2.041, 6.3, 18.769], [0.212, 7.15, 18.189], [2.037, 0.994, 18.614], [8.669, 5.65, 23.198], [-0.358, 5.552, 19.254], [-0.08, 8.234, 22.097], [1.672, 4.396, 21.619], [0.169, 8.84, 15.061], [8.614, 6.99, 14.362], [1.234, 6.272, 13.437], [4.812, 0.945, 18.621], [4.79, 7.531, 13.851], [6.059, 10.033, 15.969], [5.388, 3.285, 15.073], [0.699, 0.324, 11.993], [6.662, 6.777, 17.104], [1.521, 3.413, 17.844], [0.279, 6.274, 16.393], [2.683, 0.276, 14.544], [3.462, 7.602, 17.825], [1.229, 3.461, 15.041]]}, "run_times": ["melt and quench of 2 cells with the learned potential PET-MAD, 64 runs (158 atoms): 2,250 to 5,019 s each on 4 vCPUs (AMD EPYC, Intel Xeon).", "r²SCAN relaxation, 125 runs (158 atoms): 89 to 966 s each on 16 vCPUs (AMD EPYC, Intel Xeon).", "HSE06 single point, 4 runs (158 atoms): 521 to 695 s each on 16 vCPUs (AMD EPYC, Intel Xeon)."]}